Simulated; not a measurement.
{"formula": "MgCr2SnSe6", "space_group": "R3", "property": "infrared spectrum", "method": {"name": "r²SCAN, from the harmonic vibrations at Γ and the Born charges, with those charges from Berry phases, and with the electronic permittivity in HSE06", "program": "dft", "known_error": "In our tests of r²SCAN on 200 measured infrared and Raman lines of 41 crystals, half of the frequencies were within 1.6% and nine in ten within 7%, soft ones worst, but no intensity was compared with a measurement; none of those tests was on a magnet."}, "notes": ["In our tests HSE06's electronic permittivity was 5% below the measured one in MnO, and 7 to 25% below PBEsol+U's in four oxides.", "By symmetry, the optical modes are 9A + 9E, seen in both Raman and infrared spectra.", "Only a few kinds of bond are examined in naming a mode's motion, so it may also stretch others.", "The lines are at their harmonic, transverse frequencies. Stability away from Γ wasn't calculated. Intensities are areas, averaged over directions and for a mole of the formula as it's written. A relative one has the largest as 100. Brackets give the direction of the field that is absorbed. Only the main shares of the kinetic energy are given.", "The values leave out spin–orbit coupling.", "The remaining notes are on the crystal's structure and ground state.", "With spin–orbit coupling a gap in r²SCAN is usually too narrow, so it needn't be nearer the real one than the gap without.", "r²SCAN can choose the wrong magnetic order, or give one to a crystal that really has none."], "caution": "Some of these results are doubtful; see the notes after them.", "structure": {"cell": {"a": 6.59, "c": 17.684}, "sites": [["Mg", "3a", 0, 0, 0], ["Cr", "3a", 0, 0, 0.2018], ["Cr", "3a", 0, 0, 0.7013], ["Sn", "3a", 0, 0, 0.5048], ["Se", "9b", 0.0403, 0.3481, 0.2746], ["Se", "9b", 0.0426, 0.6879, 0.7731]], "relaxed_in": "r²SCAN", "starting_structure": "a calculated one from the Alexandria database"}, "values": {"infrared_active_lines": 18, "strongest_line_cm-1": 268, "its_intensity_km_per_mol": 712, "total_intensity_km_per_mol": 2740, "highest_polar_longitudinal_frequency_cm-1": 286, "lines": [{"frequency_cm-1": 91, "symmetry": "A (∥ c)", "relative_intensity": 7, "raman_active": true, "kinetic_energy": "Se 44%, Sn 43%"}, {"frequency_cm-1": 100, "symmetry": "E (⊥ c)", "relative_intensity": 12, "raman_active": true, "kinetic_energy": "Se 73%, Sn 19%"}, {"frequency_cm-1": 107, "symmetry": "E (⊥ c)", "relative_intensity": 7, "raman_active": true, "kinetic_energy": "Se 69%, Sn 25%"}, {"frequency_cm-1": 111, "symmetry": "A (∥ c)", "relative_intensity": 5, "raman_active": true, "kinetic_energy": "Se 65%, Mg 17%"}, {"frequency_cm-1": 131, "symmetry": "A (∥ c)", "relative_intensity": 0, "raman_active": true, "kinetic_energy": "Se 92%"}, {"frequency_cm-1": 138, "symmetry": "E (⊥ c)", "relative_intensity": 0, "raman_active": true, "kinetic_energy": "Se 80%"}, {"frequency_cm-1": 153, "symmetry": "E (⊥ c)", "relative_intensity": 7, "raman_active": true, "kinetic_energy": "Se 90%"}, {"frequency_cm-1": 163, "symmetry": "E (⊥ c)", "relative_intensity": 0, "raman_active": true, "kinetic_energy": "Se 84%"}, {"frequency_cm-1": 173, "symmetry": "A (∥ c)", "relative_intensity": 6, "raman_active": true, "kinetic_energy": "Se 81%"}, {"frequency_cm-1": 185, "symmetry": "A (∥ c)", "relative_intensity": 6, "raman_active": true, "kinetic_energy": "Se 80%"}, {"frequency_cm-1": 195, "symmetry": "A (∥ c)", "relative_intensity": 13, "raman_active": true, "kinetic_energy": "Se 94%"}, {"frequency_cm-1": 199, "symmetry": "E (⊥ c)", "relative_intensity": 16, "raman_active": true, "kinetic_energy": "Se 62%, Sn 22%"}, {"frequency_cm-1": 220, "symmetry": "A (∥ c)", "relative_intensity": 28, "raman_active": true, "kinetic_energy": "Mg 37%, Se 36%, Cr 21%", "motion": "stretches Mg–Se"}, {"frequency_cm-1": 221, "symmetry": "A (∥ c)", "relative_intensity": 80, "raman_active": true, "kinetic_energy": "Cr 59%, Se 37%", "motion": "stretches Cr–Se"}, {"frequency_cm-1": 223, "symmetry": "E (⊥ c)", "relative_intensity": 50, "raman_active": true, "kinetic_energy": "Cr 57%, Se 30%", "motion": "stretches Cr–Se"}, {"frequency_cm-1": 246, "symmetry": "E (⊥ c)", "relative_intensity": 42, "raman_active": true, "kinetic_energy": "Cr 69%, Se 23%", "motion": "stretches Cr–Se"}, {"frequency_cm-1": 249, "symmetry": "A (∥ c)", "relative_intensity": 2, "raman_active": true, "kinetic_energy": "Cr 57%, Mg 32%", "motion": "stretches Cr–Se and Mg–Se"}, {"frequency_cm-1": 268, "symmetry": "E (⊥ c)", "relative_intensity": 100, "raman_active": true, "kinetic_energy": "Mg 65%, Se 25%", "motion": "stretches Mg–Se"}]}, "ground_state": {"method": "r²SCAN", "program": "dft", "energy_above_hull_meV_per_atom": 82, "magnetic_order": "ferromagnetic"}, "notes_on_the_results": {"notes": ["The second strongest line, at 221 cm⁻¹, is 80% as strong as the strongest, so a small error could make them change places.", "The Born charges, as means over directions and each element's atoms, are 2.34 for Mg, 2.36 for Cr, 4.21 for Sn and −1.88 for Se. A line's dipole needn't follow from the mean Born charges, since their principal values run from 2.12 to 3.13 for Cr and from −3.19 to −0.92 for Se.", "The remaining notes are on the crystal's structure and ground state.", "Without a U, the gap in r²SCAN of a compound with moments on an open d shell can be several times too narrow."]}, "run_times": {"this_property": ["r²SCAN finite-difference Γ-point phonons with their ground state (10 atoms, 6×6×6 k-mesh, spin-polarised): 8.1 min on 16 vCPUs (Intel Xeon).", "r²SCAN single point with Berry-phase polarisation, 21 runs (10 atoms, 6×6×6 k-mesh, spin-polarised): 30 to 72 s each on 16 vCPUs (Intel Xeon), summing to 18 min.", "HSE06 single point (10 atoms, 50 k-points, spin-polarised): 74 s on 16 vCPUs (Intel Xeon).", "HSE06 DFPT permittivity and Born charges with their ground state (10 atoms, 50 k-points, further k-points of its own for the field's response, spin-polarised): 29 min on 32 vCPUs (Intel Xeon).", "Together these used 23 vCPU-hours."]}}